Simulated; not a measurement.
{"material": "amorphous MgAl₂O₄", "defect": "Cr in place of Mg", "method": "These results are calculated by density functional theory, in the hybrid HSE06 unless a key names another functional. The film is modelled by 6 periodic cells, with no surface, which were chosen from 8 for a low energy and a wide gap. First the learned potential PET-MAD-S 1.6 quenched them from the melt at about 60 K/ps, with springs to keep hot anions from pairing. r²SCAN then aged each by keeping whichever of over 100 local disturbances lowered it, and r²SCAN+rVV10 relaxed it to zero stress. Plain r²SCAN then relaxed its atoms once more. Each site is a random Mg atom of a cell. The film only relaxes about the defect, and isn't melted or annealed with it, so an impurity that was there during growth may be bonded otherwise. Our plane-wave PAW DFT code relaxed each charge at fixed volume and spin, first in r²SCAN (500 eV) from distorted starts and from the neighbouring charges' structures, and then in HSE06 (450 eV) from the best of those, at the k-point (¼, ¼, ¼), with Γ too for the band edges. Spin–orbit coupling and zero-point motion are left out. Charged cells have Kumagai and Oba's correction, and vertical levels that of Gake et al., both in our own code, with the film's dielectric constants from perturbation theory in r²SCAN, at Γ in one to three of its cells.", "known_error": "In our tests, mostly on vacancies, H and main-group guests in oxides and nitrides, a site's thermodynamic level in HSE06 moved by 0.05 eV in VASP at the same structures (root mean square), by 0.2 in a cell four times as large, and by 0.2 with 60% more starts, which moved a mean of six sites by 0.1. Most hardly moved, and a few by 1 eV or more. Those starts moved HSE06's vertical levels by 0.4 eV, and formation energies in both HSE06 and r²SCAN by 0.2, apart from two sites in Si₃N₄. Where we compared them, HSE06's gaps of such cells lay from about 1.5 eV under measured ones (SiO₂ and AlN) to about 1 over (Nb₂O₅), so whether a level near an edge is in a real film's gap isn't settled.", "check_against_measurements": "In HSE06, eleven vertical levels in amorphous oxides were 0.9 eV from measured absorption, photoemission and detrapping energies (root mean square), which misses our bar of 0.6, though an absorption also has the attraction that these leave out. The error in a change was 1.2 eV, against 2.1 for predicting none. HSE06's thermodynamic levels in two silicate glasses failed against redox potentials in melts: under 80% of pairs were in order, and changes were worse than predicting none. A melt compensates each charge and these cells don't, and the errors follow the defect's charge, by about 1 eV for each unit.", "definitions": "A level is the Fermi level at which two relaxed charges are equal in energy, whatever barrier lies between them. A vertical level keeps the atoms of its first charge, and has no attraction between electron and hole. Each method's edges are its own highest filled and lowest empty levels of the same cell with nothing added. They can be tail states, and they and the film's own traps can lie on the miscoordinated atoms that a fast quench leaves. U is the level at which a charge gains an electron less that at which it loses one. It is given only at sites where every carrier is on or beside the defect, and the spin on the Cr changes in both steps with no bond between anions made or broken, so its mean needn't be the difference of the mean levels. A carrier counts as spread if under about half of it lies in a sphere of 15 atoms' volume. So small a cell can't hold a shallow, hydrogen-like state. A state with no unpaired electron is spin-restricted. Each method has its own state of each charge, which is the lowest that it found, except that one with a spread carrier has to be 0.7 eV lower to count, and one with a carrier trapped elsewhere 0.5 eV. Charges that weren't tried can be lower, as the film itself can trap further carriers. A bond is any contact within 0.45 Å of the covalent radii's sum that no third atom bridges at over 80°. Formation energies have the Fermi level at the method's own valence edge, and exchange atoms with bcc Cr and hcp Mg. They leave out what the glass itself gained, where undoing the defect shows a gain. If the Cr held all the change, its formal valence would be the charge plus 2. An atom's spin or share is that in its Voronoi cell.", "charges_tried": ["+3", "+2", "+1", "0", "−1"], "charges_left_out_as_too_large_for_the_cell": ["+4"], "site": "2 of 6", "place_angstrom": [5.39, 6.77, 1.65], "bonds_of_the_Mg_that_was_there_in_r2scan": "O at 1.95, O at 1.96, O at 1.97, O at 2.02 Å", "the_host_cells_atoms_by_number_of_bonds_in_r2scan": {"Al": {"4": 19, "5": 10, "6": 1}, "Mg": {"4": 4, "5": 9, "6": 2}, "O": {"3": 37, "4": 21, "5": 2}}, "structure_before_relaxing_made_from_the_r2scan_host": {"lattice_angstrom": [[10.56, -0.087, -0.079], [-0.087, 10.398, -0.064], [-0.079, -0.064, 10.537]], "positions_angstrom": {"Al1": [5.94, 4.64, 3.95], "Al2": [5.95, 8.76, 10.22], "Al3": [5.32, 10.09, 2.38], "Al4": [1.57, 4.06, 5.1], "Al5": [8.89, 0.0, 6.68], "Al6": [9.71, 3.0, 6.85], "Al7": [7.87, 10.24, 4.1], "Al8": [3.29, 1.62, 6.0], "Al9": [7.21, 6.09, 9.44], "Al10": [3.18, 3.06, 10.16], "Al11": [3.85, 9.22, 8.39], "Al12": [7.29, 5.31, 6.71], "Al13": [7.19, 7.39, 4.43], "Al14": [5.62, 9.8, 5.71], "Al15": [7.66, 0.69, 9.35], "Al16": [1.58, 4.3, 8.34], "Al17": [3.23, 5.03, 2.87], "Al18": [1.91, 7.24, 1.39], "Al19": [8.94, 4.17, 0.92], "Al20": [9.5, 0.74, 1.58], "Al21": [7.02, 2.3, 2.41], "Al22": [2.99, 9.63, 4.07], "Al23": [2.11, 7.1, 7.51], "Al24": [0.29, 9.25, 0.01], "Al25": [0.28, 5.65, 2.69], "Al26": [8.62, 8.23, 8.34], "Al27": [1.85, 6.88, 4.58], "Al28": [1.07, 2.92, 1.7], "Al29": [1.96, 0.83, 8.61], "Al30": [5.17, 1.2, 8.77], "Mg31": [10.23, 6.02, 9.62], "Mg32": [6.69, 2.31, 6.57], "Mg33": [3.83, 2.1, 2.9], "Mg34": [4.25, 4.38, 7.03], "Mg35": [10.3, 2.08, 9.4], "Mg36": [4.41, 6.1, 9.24], "Mg37": [8.94, 4.28, 4.41], "Mg38": [4.57, 6.79, 5.51], "Mg39": [6.35, 3.65, 9.91], "Mg40": [0.56, 1.37, 4.51], "Mg41": [9.75, 6.82, 6.17], "Mg42": [0.98, 9.42, 6.35], "Mg43": [2.75, 0.15, 0.73], "Mg44": [10.33, 8.89, 3.32], "O45": [0.87, 0.31, 9.89], "O46": [1.13, 6.06, 8.43], "O47": [6.85, 2.01, 8.51], "O48": [5.71, 8.7, 1.39], "O49": [0.41, 5.51, 4.59], "O50": [5.92, 5.77, 0.06], "O51": [4.77, 2.57, 9.85], "O52": [8.52, 5.19, 10.15], "O53": [1.61, 4.31, 2.65], "O54": [6.11, 6.34, 3.42], "O55": [0.61, 6.15, 0.96], "O56": [1.29, 9.89, 4.38], "O57": [5.68, 4.97, 5.69], "O58": [5.03, 10.1, 7.43], "O59": [9.62, 1.39, 7.53], "O60": [6.12, 9.73, 3.87], "O61": [10.45, 3.32, 0.46], "O62": [2.68, 2.33, 1.16], "O63": [8.12, 0.9, 2.69], "O64": [4.63, 2.36, 6.94], "O65": [4.52, 8.06, 9.48], "O66": [2.53, 2.45, 4.56], "O67": [10.39, 3.8, 8.21], "O68": [9.96, 8.0, 9.45], "O69": [9.0, 1.08, -0.07], "O70": [9.61, 8.75, 6.77], "O71": [0.25, 1.66, 2.55], "O72": [1.13, 7.42, 6.07], "O73": [-0.03, 3.13, 5.34], "O74": [9.53, 0.26, 4.97], "O75": [7.96, 9.85, 8.13], "O76": [8.36, 6.48, 7.75], "O77": [3.07, 4.66, 9.46], "O78": [8.13, 3.71, 6.42], "O79": [8.14, 6.05, 5.21], "O80": [3.52, 0.34, 9.36], "O81": [7.22, 0.48, 5.85], "O82": [3.3, 7.98, 4.54], "O83": [6.11, 8.03, 5.73], "O84": [5.53, 1.43, 2.25], "O85": [2.94, 5.44, 4.57], "O86": [2.28, 4.03, 6.73], "O87": [1.94, 0.85, 6.87], "O88": [2.26, 8.82, 7.86], "O89": [4.11, 0.25, 5.17], "O90": [1.86, 2.53, 9.07], "O91": [3.5, 10.23, 2.47], "O92": [10.05, 9.51, 1.48], "O93": [7.49, 3.19, 0.99], "O94": [1.05, 7.36, 3.04], "O95": [9.29, 4.79, 2.52], "O96": [6.24, 5.06, 8.22], "O97": [1.91, 8.72, 0.55], "O98": [3.41, 6.4, 1.8], "O99": [7.15, 3.38, 3.81], "O100": [6.13, 0.09, 10.0], "O101": [7.28, 7.84, 9.6], "O102": [3.73, 6.42, 7.29], "O103": [4.6, 3.99, 2.98], "O104": [8.44, 8.5, 3.86], "Cr105": [5.39, 6.77, 1.65]}}, "gap_in_hse06_ev": 5.35, "gap_in_r2scan_ev": 4.29, "levels": [{"charges": "+3/+2", "above_valence_edge_in_hse06_ev": -0.52, "below_conduction_edge_in_hse06_ev": 5.87, "above_valence_edge_in_r2scan_ev": -0.92, "notes_on_hse06": ["Here it lies below the valence edge, so charge +3 is at best metastable."]}, {"charges": "+2/+1", "above_valence_edge_in_hse06_ev": 1.4, "below_conduction_edge_in_hse06_ev": 3.95, "above_valence_edge_in_r2scan_ev": 0.93}, {"charges": "+1/0", "above_valence_edge_in_hse06_ev": 2.73, "below_conduction_edge_in_hse06_ev": 2.61, "above_valence_edge_in_r2scan_ev": 2.21}, {"charges": "0/−1", "above_valence_edge_in_hse06_ev": 4.82, "below_conduction_edge_in_hse06_ev": 0.53, "above_valence_edge_in_r2scan_ev": 3.79}], "vertical_levels": [{"from_charge": "+3", "to_charge": "+2", "above_valence_edge_in_hse06_ev": 1.32, "below_conduction_edge_in_hse06_ev": 4.02}, {"from_charge": "+2", "to_charge": "+1", "above_valence_edge_in_hse06_ev": 3.3, "below_conduction_edge_in_hse06_ev": 2.05}, {"from_charge": "+1", "to_charge": "+2", "above_valence_edge_in_hse06_ev": -0.37, "below_conduction_edge_in_hse06_ev": 5.72, "notes_on_hse06": ["Here it lies within the valence band."]}, {"from_charge": "+1", "to_charge": "0", "above_valence_edge_in_hse06_ev": 4.34, "below_conduction_edge_in_hse06_ev": 1.01}, {"from_charge": "0", "to_charge": "+1", "above_valence_edge_in_hse06_ev": 1.12, "below_conduction_edge_in_hse06_ev": 4.23}, {"from_charge": "−1", "to_charge": "0", "above_valence_edge_in_hse06_ev": 3.26, "below_conduction_edge_in_hse06_ev": 2.09}], "u_by_charge_in_hse06_ev": {"+2": 1.92, "+1": 1.33, "0": 2.09}, "states_in_hse06": [{"charge": "+3", "unpaired_electrons": 1, "carriers": "on or beside the defect", "formation_energy_in_r2scan_ev": 1.0, "correction_included_in_hse06_ev": 2.05, "bonds_of_the_added_Cr": "O at 1.56, O at 1.77, O at 1.82, O at 1.90, O at 1.98 Å", "atoms_with_most_spin": [{"atom": "Cr105", "spin": 1.1}, {"atom": "O50", "spin": -0.16, "from_the_added_atom_angstrom": 1.6, "bonds": "Cr at 1.56, Mg at 2.43 Å"}], "other_minima": [{"uncorrected_energy_over_this_in_hse06_ev": -0.49, "unpaired_electrons": 1, "carriers": "some trapped elsewhere in the film"}, {"uncorrected_energy_over_this_in_hse06_ev": -0.49, "unpaired_electrons": 3, "carriers": "some trapped elsewhere in the film"}], "unpaired_electrons_tried_in_either_method": [1, 3], "starts": {"HSE06": 3, "r²SCAN": 17}, "largest_force_ev_per_angstrom": 0.009, "relaxed_positions_of_atoms_that_moved_over_0.15_angstrom": {"Al1": [6.36, 5.05, 3.97], "Al2": [5.91, 8.57, 10.22], "Al7": [8.0, 10.39, 4.12], "Al9": [7.48, 6.11, 9.14], "Al12": [7.23, 5.39, 6.59], "Al13": [7.13, 7.86, 4.26], "Al14": [5.6, 9.91, 5.93], "Al30": [5.17, 1.01, 9.08], "Mg33": [3.71, 1.79, 2.94], "Mg34": [4.02, 4.44, 6.42], "Mg36": [4.36, 6.0, 8.95], "Mg38": [4.58, 6.99, 5.63], "Mg39": [6.45, 3.46, 9.72], "Mg41": [9.5, 7.21, 5.74], "Mg44": [10.47, 8.88, 3.21], "O47": [6.74, 1.85, 8.55], "O48": [5.45, 8.41, 1.39], "O50": [5.77, 5.96, 0.44], "O53": [1.7, 4.34, 2.51], "O54": [6.36, 6.69, 3.12], "O57": [5.65, 5.26, 5.6], "O58": [4.95, 10.17, 7.58], "O59": [9.45, 1.49, 7.62], "O60": [6.49, 9.49, 3.57], "O63": [8.2, 1.06, 2.73], "O64": [4.67, 2.57, 6.5], "O65": [4.54, 7.93, 9.35], "O70": [9.65, 8.89, 6.83], "O72": [0.99, 7.4, 6.0], "O74": [9.54, 0.44, 5.09], "O76": [8.28, 6.58, 7.56], "O79": [7.92, 6.06, 4.97], "O80": [3.48, 0.25, 9.48], "O83": [6.07, 8.2, 5.7], "O84": [5.55, 1.41, 2.42], "O96": [6.23, 5.13, 8.36], "O100": [6.17, -0.07, 10.21], "O102": [3.6, 6.38, 7.16], "O103": [4.95, 4.85, 2.73], "O104": [8.75, 8.52, 4.15], "Cr105": [5.23, 6.56, 1.77]}}, {"charge": "+2", "unpaired_electrons": 2, "carriers": "on or beside the defect", "lowest_of_the_charges_tried_at_fermi_levels": "below 1.40 eV", "formation_energy_in_r2scan_ev": 0.08, "correction_included_in_hse06_ev": 1.05, "bonds_of_the_added_Cr": "O at 1.64, O at 1.84, O at 1.84, O at 1.85 Å", "atoms_with_most_spin": [{"atom": "Cr105", "spin": 1.88}], "unpaired_electrons_tried_in_either_method": [0, 2], "starts": {"HSE06": 1, "r²SCAN": 13}, "largest_force_ev_per_angstrom": 0.015, "relaxed_positions_of_atoms_that_moved_over_0.15_angstrom": {"Al9": [7.45, 6.12, 9.24], "Al30": [5.21, 1.05, 8.96], "Mg34": [4.04, 4.41, 6.62], "Mg36": [4.43, 6.02, 9.08], "Mg39": [6.46, 3.48, 9.74], "Mg41": [9.7, 6.9, 6.01], "O50": [5.79, 5.96, 0.38], "O54": [6.08, 6.43, 3.28], "O57": [5.67, 5.13, 5.64], "O60": [6.18, 9.58, 3.82], "O64": [4.64, 2.53, 6.59], "O96": [6.26, 5.13, 8.37], "O100": [6.22, 0.01, 10.09]}}, {"charge": "+1", "unpaired_electrons": 3, "carriers": "on or beside the defect", "lowest_of_the_charges_tried_at_fermi_levels": "above 1.40 eV and below 2.73 eV", "formation_energy_in_r2scan_ev": 1.01, "correction_included_in_hse06_ev": 0.32, "bonds_of_the_added_Cr": "O at 1.82, O at 1.90, O at 1.95, O at 1.95 Å", "atoms_with_most_spin": [{"atom": "Cr105", "spin": 2.77}], "unpaired_electrons_tried_in_either_method": [1, 3], "starts": {"HSE06": 1, "r²SCAN": 12}, "largest_force_ev_per_angstrom": 0.022, "relaxed_positions_of_atoms_that_moved_over_0.15_angstrom": {"Al30": [5.18, 1.1, 8.91], "Mg34": [4.14, 4.4, 6.81], "Mg39": [6.41, 3.53, 9.79], "O50": [5.84, 5.92, 0.09], "O64": [4.64, 2.48, 6.7]}}, {"charge": "0", "unpaired_electrons": 4, "carriers": "on or beside the defect", "lowest_of_the_charges_tried_at_fermi_levels": "above 2.73 eV and below 4.82 eV", "formation_energy_in_r2scan_ev": 3.22, "bonds_of_the_added_Cr": "O at 1.94, O at 2.00, O at 2.06, O at 2.23 Å", "atoms_with_most_spin": [{"atom": "Cr105", "spin": 3.71}], "unpaired_electrons_tried_in_either_method": [0, 2, 4], "starts": {"HSE06": 2, "r²SCAN": 12}, "largest_force_ev_per_angstrom": 0.014, "relaxed_positions_of_atoms_that_moved_over_0.15_angstrom": {"O54": [6.01, 6.4, 3.58], "Cr105": [5.58, 6.68, 1.65]}}, {"charge": "−1", "unpaired_electrons": 5, "carriers": "on or beside the defect", "lowest_of_the_charges_tried_at_fermi_levels": "above 4.82 eV", "formation_energy_in_r2scan_ev": 7.01, "correction_included_in_hse06_ev": 0.12, "bonds_of_the_added_Cr": "O at 1.99, O at 1.99, O at 2.33 Å", "atoms_with_most_spin": [{"atom": "Cr105", "spin": 4.42}], "unpaired_electrons_tried_in_either_method": [1, 3, 5], "starts": {"HSE06": 1, "r²SCAN": 15}, "largest_force_ev_per_angstrom": 0.028, "relaxed_positions_of_atoms_that_moved_over_0.15_angstrom": {"Mg34": [4.35, 4.54, 7.26], "Mg36": [4.03, 6.17, 10.13], "O48": [5.85, 8.74, 1.43], "O50": [5.92, 5.64, -0.06], "O54": [5.97, 6.43, 3.72], "O65": [4.4, 8.05, 9.61], "O96": [6.39, 4.86, 8.15], "O98": [3.28, 6.32, 1.51], "O101": [7.18, 7.78, 9.49], "Cr105": [6.17, 6.45, 1.74]}}]}